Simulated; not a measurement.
{"formula": "Pd8Au2Ge", "space_group": "C2/m", "property": "relaxed structure and formation energy", "method": {"name": "r²SCAN", "program": "dft", "known_error": "On alloys and other crystals with few anions or none in our tests, it missed measured formation enthalpies by 0.05 eV per atom and volumes by 1.5% on average. Its competing phases and elements may have used any of our builds. Put on one zero, their energies agreed within 0.13 meV per atom in nine of ten, but about one magnetic run in fifty ended in another state."}, "notes": ["The values with spin–orbit coupling rest on a further run, with no atom moved. All the others leave it out.", "The hull is built from a list of measured and predicted phases of these elements, in the same method. Most of those were relaxed by a learned potential and then loosely by DFT, which in a few left the potential's cell as it was.", "In our tests the cohesive energies of 22 transition metals missed by 0.4 eV per atom on average, and a compound carries its elements' errors in proportion.", "The states at the Fermi level are averaged over about 0.1 eV.", "A label such as Pd1 counts that element's sites, in the structure's order.", "The formation energy is relative to fcc Pd (ferromagnetic in r²SCAN, unlike the real metal; the moments lower that metal by about 10 meV per Pd atom), fcc Au and diamond Ge.", "Our list of phases has no other structure of this formula, so none was compared."], "values": {"formation_energy_eV_per_atom": -0.185, "energy_above_hull_meV_per_atom": 25, "cohesive_energy_eV_per_atom": 4.14, "band_gap_eV": 0.0, "states_at_fermi_level_per_eV_per_atom": 0.6, "unenhanced_sommerfeld_coefficient_mJ_per_K2_per_mol_of_atoms": 1.42, "density_g_per_cm3": 12.91, "volume_Å3_per_atom": 15.4, "magnetic_order": "none", "formation_energy_with_spin_orbit_eV_per_atom": -0.187, "band_gap_with_spin_orbit_eV": 0.0, "states_at_fermi_level_with_spin_orbit_per_eV_per_atom": 0.63, "dimensions_of_bonding": 3, "is_polar": false, "nearest_neighbours_Å": {"Pd–Ge": 2.49, "Pd–Pd": 2.67, "Pd–Au": 2.71}, "neighbours": {"Pd1": "1 Ge at 2.56 Å, 8 Pd at 2.75 to 2.96 Å and 3 Au (1 at 2.82 and 2 at 2.98 Å)", "Pd2": "1 Ge at 2.49 Å, 6 Pd (2 at 2.67, 2 at 2.77 and 2 at 2.85 Å) and 3 Au (2 at 2.76 and 1 at 2.80 Å)", "Pd3": "7 Pd at 2.67 to 2.77 Å, 3 Au (1 at 2.71 and 2 at 2.87 Å) and 2 Ge at 3.05 Å", "Pd4": "2 Ge at 2.66 Å, 9 Pd at 2.71 to 2.96 Å and 1 Au at 2.79 Å", "Au": "10 Pd at 2.71 to 2.98 Å and 2 Au at 2.91 Å", "Ge": "12 Pd (8 at 2.49 to 2.66 and 4 at 3.05 Å) [distorted cuboctahedron]"}, "lowest_mixture_of_other_formulas": [{"formula": "Pd5Ge", "space_group": "C2/m", "share_of_atoms": 0.545, "formation_energy_eV_per_atom": -0.31, "structure_is_from": "the Materials Project"}, {"formula": "PdAu", "space_group": "I4_1/amd", "share_of_atoms": 0.273, "formation_energy_eV_per_atom": -0.111, "structure_is_from": "our own calculations"}, {"formula": "Pd3Au", "space_group": "Pm-3m", "share_of_atoms": 0.182, "formation_energy_eV_per_atom": -0.055, "structure_is_from": "the Materials Project"}], "energy_above_that_mixture_meV_per_atom": 25}, "structure": {"cell": {"a": 14.199, "b": 4.22, "c": 5.734, "beta": 99.43}, "sites": [["Pd", "4i", 0.0875, 0, 0.4275], ["Pd", "4i", 0.1645, 0, 0.9041], ["Pd", "4i", 0.3512, 0, 0.8184], ["Pd", "4i", 0.465, 0, 0.2543], ["Au", "4i", 0.2789, 0, 0.3514], ["Ge", "2a", 0, 0, 0]], "relaxed_in": "r²SCAN", "before_relaxation": {"source": "a calculated one from the Alexandria database", "space_group": "C2/m", "cell": {"a": 14.322, "b": 4.23, "c": 5.84, "beta": 100.01}, "sites": [["Pd", "4i", 0.0877, 0, 0.4303], ["Pd", "4i", 0.166, 0, 0.9054], ["Pd", "4i", 0.3526, 0, 0.8184], ["Pd", "4i", 0.4643, 0, 0.2561], ["Au", "4i", 0.2787, 0, 0.353], ["Ge", "2a", 0, 0, 0]]}}, "notes_on_the_results": {"notes": ["DFT reaches this structure both by itself and after a learned potential has taken the relaxation's first steps. No distortion of lower symmetry was looked for, except any that an order of spins or orbitals brings, so the crystal may be unstable against one.", "The relaxed crystal is itself among the listed phases, one from Alexandria.", "No lower state came from starting with parallel spins."]}, "run_times": {"relaxation_and_ground_state": ["The learned potential PET-MAD, first guess at the structure, which DFT may not use (11 atoms): 13 s on 4 vCPUs (Intel Xeon).", "r²SCAN single point, 3 runs (11 atoms): from 13 s (200 k-points, light settings) to 20 s (72 k-points, spin-polarised) on 4 vCPUs (AMD EPYC), summing to 52 s.", "r²SCAN single point, 3 runs (11 atoms): from 10 s (200 k-points, spin-polarised, light settings) to 17 s (576 k-points) on 16 vCPUs (AMD EPYC), summing to 40 s.", "r²SCAN relaxation, 3 runs (11 atoms): from 6 s (100 k-points, 4 steps) to 16 s (243 k-points, 8 steps) on 16 vCPUs (AMD EPYC), summing to 37 s.", "r²SCAN single point with band energies (11 atoms, 288 k-points, bands at 341 k-points): 23 s on 16 vCPUs (AMD EPYC).", "r²SCAN single point with density of states (11 atoms, 135 k-points, 1,080-point k-mesh for the density of states): 9 s on 16 vCPUs (AMD EPYC).", "r²SCAN+SOC single point with density of states (11 atoms, 135 k-points, 1,080-point k-mesh for the density of states): 63 s on 16 vCPUs (AMD EPYC).", "Together these used 50 vCPU-minutes."]}}